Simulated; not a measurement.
{"formula": "LiInPaSe3", "space_group": "P2_1/m", "property": "electric field gradients and quadrupole couplings", "method": {"name": "r²SCAN+rVV10", "program": "dft", "known_error": "In our tests on 74 crystals, none a known magnet or with a U, 83 quadrupole couplings lay typically 10% from the measured ones, but small ones can be far off, and in four salts with nearly degenerate d orbitals Fe's Mössbauer splittings were mostly 1.6 to 3 times too large."}, "notes": ["The gradients are for atoms at rest. Vzz is the tensor's principal value of largest size. A coupling is the size of eQVzz/h, for the isotope's tabulated quadrupole moment Q (Stone, IAEA, INDC(NDS)-0833, 2021). A site's number counts its element's sites in the structure's order.", "Spin–orbit coupling is left out, which can move the gradients at and beside In and Pa. In our tests it moved some heavy elements' by next to nothing, and Bi's in Bi₂Se₃ by over half.", "The gradients are those of the magnetic state, whose order, uneven filling of the orbitals or slight distortion can give a site a gradient or an asymmetry that the structure's symmetry forbids. Where it makes a site's atoms differ, the largest is given. An NQR line leaves out the hyperfine field of that order, which would split it.", "The remaining notes are on the crystal's structure and ground state.", "Few compounds of Pa have been made, so a missing competing phase is likelier than usual.", "A partly filled 5f shell has several states in r²SCAN, and a calculation can end in one that is up to 0.1 eV per atom above the lowest, with another gap and another ranking of the magnetic orders.", "r²SCAN puts the filled 5f levels of protactinium too high and the empty ones too low, so the real gap may be much wider than r²SCAN's.", "With spin–orbit coupling a gap in r²SCAN+rVV10 is usually too narrow, so it needn't be nearer the real one than the gap without.", "r²SCAN+rVV10 can choose the wrong magnetic order, or give one to a crystal that really has none."], "caution": "Some of these results are doubtful; see the notes after them.", "structure": {"cell": {"a": 8.871, "b": 4.239, "c": 9.153, "beta": 102.85}, "sites": [["Li", "2e", 0.0782, 0.25, 0.0926], ["In", "2e", 0.1928, 0.25, 0.749], ["Pa", "2e", 0.6752, 0.25, 0.6612], ["Se", "2e", 0.1233, 0.25, 0.3792], ["Se", "2e", 0.551, 0.25, 0.3358], ["Se", "2e", 0.791, 0.25, 0.9695]], "relaxed_in": "r²SCAN+rVV10", "starting_structure": "a calculated one from the Alexandria database"}, "values": {"sites": {"Li": {"Vzz_1e21_V_per_m2": 0.046, "asymmetry": 0.47, "isotope": "7Li", "quadrupole_coupling_size_MHz": 0.044, "highest_NQR_line_MHz": 0.023}, "In": {"Vzz_1e21_V_per_m2": 2.46, "asymmetry": 0.99, "isotope": "115In", "quadrupole_coupling_size_MHz": 46.0, "highest_NQR_line_MHz": 7.01}, "Pa": {"Vzz_1e21_V_per_m2": null}, "Se1": {"Vzz_1e21_V_per_m2": 3.52, "asymmetry": 0.48}, "Se2": {"Vzz_1e21_V_per_m2": -3.72, "asymmetry": 0.61}, "Se3": {"Vzz_1e21_V_per_m2": -2.42, "asymmetry": 0.49}}}, "ground_state": {"method": "r²SCAN+rVV10", "program": "dft", "energy_above_hull_meV_per_atom": 96, "magnetic_order": "antiferromagnetic"}, "notes_on_the_results": {"notes": ["In 10²¹ V/m², Vzz comes out as +13.1 (asymmetry 0.26) at Pa. That isn't given as a value, since the f shell may be partly filled, and this calculation can't be relied on for which of its orbitals are filled.", "By Löwdin's projections, In's p orbital along the axis of Vzz holds 0.28 electrons, and the two across it 0.33 each on average. These counts move charge from anions to cations, so they compare only between sites with like neighbours, and to about 0.03 electron. In our tests an imbalance of under 0.2 electron followed the gradient poorly.", "Where the asymmetry is near 1, Vzz's sign and axis say little.", "The remaining notes are on the crystal's structure and ground state.", "The ground state's moments on protactinium are the spins alone, without the orbital moments that spin–orbit coupling brings. The real moments on protactinium, and their order, may be quite different, or they may vanish.", "The ground state's band edges weren't searched for again with spin–orbit coupling, so its gap with that may be too wide."]}, "run_times": {"this_property": ["r²SCAN+rVV10 single point with electric field gradients (24 atoms, 64 k-points, spin-polarised): 2.8 min on 16 vCPUs (Intel Xeon).", "r²SCAN+rVV10 single point (24 atoms, 64 k-points, spin-polarised): 6.0 min on 16 vCPUs (Intel Xeon).", "Together these used 2.3 vCPU-hours."]}}